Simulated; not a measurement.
{"molecule": "Ni(allyl)2", "what": "How bis(allyl)nickel ionises, takes up an electron and breaks into ions, in the gas", "formula": "C6H10Ni", "ligands": {"allyl": "allyl"}, "about": "Each species is calculated as one molecule in vacuum, in its lowest form found. Molecules are chosen to fill series, and some have never been made.", "series": ["The ions of M(allyl)2, in the gas", "The ions of Ni(allyl)X, in the gas", "The ions of NiX2, in the gas", "The ions of NiCp₂₋ₙ(allyl)ₙ, in the gas", "The ions of Ni(MeCp)₂₋ₙ(allyl)ₙ, in the gas", "Ions by the loss of allyl from M(allyl)2, in the gas", "Ions by the loss of X from Ni(allyl)X, in the gas", "Ions by the loss of allyl from Ni(allyl)X, in the gas", "Ions by the loss of X from NiX2, in the gas"], "method": {"program": "PySCF 2.15.1, with density fitting. Our own code converges most of its orbitals, by direct minimisation, moves the atoms, and does some of its sums in a faster order.", "structures": "Relaxed in ωB97X-D3(BJ) and def2-TZVP (def2-SVP on C and H past 12 atoms), with core potentials beyond Kr, and with diffuse s and p functions for an anion. Differences of its forces gave the harmonic vibrations. Hirshfeld's charges and spins rest on spherical, spin-restricted Hartree–Fock atoms in their ground configurations, with fractional fillings.", "search": "A neutral's shapes, conformers and spins were searched with the learned potential OrbMol-v2, and then with DFT. Each ion was relaxed in its likely spins, first in def2-SVP, from the neutral's structure, from forms that the potential proposed and, with up to 8 atoms, from stretched and bent ones. It's the lowest form that any start reached, even if its bonds changed. Other isomers weren't searched for, and may lie lower.", "energies": "Differences of single points on those structures, with all electrons and scalar relativity (X2C), in x2c-TZVPPall with diffuse s, p and d functions (on H, x2c-TZVPall with a diffuse s). Each electronic state is the lowest found in ωB97X-D3(BJ), and the other methods start from it. Open shells are unrestricted, and so is a singlet where that was found to lower it. The main method is ωB97M-V, whose VV10 term is added after convergence, and B2GP-PLYP is a double hybrid. Each species has the spin that is lowest in ωB97M-V, unless all three other functionals put another lower. PBE0, and r²SCAN more so, tend to spread a hole or an extra electron too widely, which makes such ions too stable. An anion counts only if it holds its electron, in ωB97M-V and at its own structure, since the energy of one that doesn't depends on the basis.", "CCSD(T)": "On BHandHLYP's determinant of the same state, in x2c-QZVPPall with diffuse s to f functions (on H, x2c-TZVPPall with diffuse s and p). The empty orbitals are cut to the natural ones with fillings over about 10⁻⁴, and MP2 adds the rest. The valence is correlated, with the outer core of groups 1 to 12 and the filled d shell of groups 13 and 14. It isn't extrapolated to a complete basis.", "shared_terms": "Every method's value includes the same spin–orbit shift, from two-component X2C with Boettger's screening, in a split-valence basis, with 30% exact and 70% non-collinear Slater exchange, whose spin part is scaled where a transition metal's spin would otherwise change. In tests that scaling itself lowered a state by up to 0.14 eV (2% of an ionisation energy), and which states had it isn't recorded. The shift can also miss much of a degenerate level's lowering, which matters most in small radicals of heavy metals. Adiabatic values and thresholds are for 0 K, with the same unscaled zero-point energies. Vertical ones have none. An affinity is positive where the anion lies below the neutral.", "neutrals_whose_search_was_refined_in_PBE0-D3(BJ)_in_dft": ["Ni(allyl)2", "Ni(allyl)", "allyl"]}, "checks_against_measurements": ["On 24 measured vertical ionisation energies of transition metals' compounds (d⁰ and d¹⁰ halides and oxides, metallocenes and two carbonyls), ωB97M-V is off by a mean of 0.22 eV (2.3%), which passes the limit of 5% that was set beforehand, as do its trends. It had no case like this one, so this counts as unchecked.", "On 23 measured adiabatic ionisation energies of transition metals' compounds (small oxides, carbonyls, Cp compounds and three monofluorides), ωB97M-V is off by a mean of 0.22 eV (2.9%), which passes the limit of 5% that was set beforehand, as do its trends. It had no case like this one, so this counts as unchecked.", "On 36 measured adiabatic electron affinities of transition metals' compounds (mostly oxides and carbonyls, with only two halides), ωB97M-V is off by a mean of 0.20 eV (9.8%), which passes the limit of 12% that was set beforehand, as do its trends. It had no case like this one, so this counts as unchecked.", "On 14 measured vertical detachment energies (two thirds of them of metal halides' closed-shell anions), ωB97M-V is off by a mean of 0.13 eV (2.7%), but that is too few to judge. It gave no value for 1 more. Its mean signed error is -2.0%, and its largest is 0.22 eV. Its differences between related molecules are 17% off, and 5 of the 5 that are clearly not zero have the right sign. The other methods' mean errors are PBE0-D3(BJ) 11.1% on 14, r²SCAN-D4 15.0% on 14, B2GP-PLYP-D3(BJ) 5.4% on 14, CCSD(T) 1.2% on 14.", "On 16 measured thresholds of dissociative ionisation (of halomethanes, three hydrides and three carbonyls), ωB97M-V is off by a mean of 0.25 eV (2.1%), which passes the limit of 3% that was set beforehand, as do its trends. It had no case like this one, so this counts as unchecked.", "Vertical affinities and the other thresholds have no check of their own."], "check_of_the_search": "120 of these molecules, of up to 25 atoms, were drawn at random and calculated again from other starts, with twice the search. Of 63 main-group ones, 59 kept their ionisation energies and adiabatic affinity within 0.05 eV (about 0.5% of an ionisation energy), and in 1 a value changed by over 0.2 eV or only one search found the ion. Of 57 with a transition metal, 54 kept their ionisation energies and adiabatic affinity within 0.05 eV (about 0.5% of an ionisation energy), and in none a value changed by over 0.2 eV or only one search found the ion.", "check_in_a_second_code": "Psi4 1.11 repeated ωB97M-V's single points for 56 small molecules drawn at random, from its own first guess and with no search for the electronic state. Of 99 adiabatic ionisation energies and affinities, 88 agree within 0.02 eV (about 0.2% of an ionisation energy, or 1% of an affinity), and 9 differ by over 0.1 eV. In 8 of those Psi4's total energies are the higher, as they would be if it stopped in a higher state. The median difference is 0.3 meV. ", "doubts": ["Some of these results are doubtful; see the notes after them."], "ionisation": {"vertical_ionisation_energy": {"eV": {"ωB97M-V": 7.34, "PBE0-D3(BJ)": 7.24, "r²SCAN-D4": 7.47, "B2GP-PLYP-D3(BJ)": 8.01, "CCSD(T)": 7.68}, "agreement": "They agree on its sign, and span 0.77 eV (10% of ωB97M-V's).", "of_which_eV": {"spin–orbit": -0.02}}, "adiabatic_ionisation_energy": {"eV": {"ωB97M-V": 7.31, "PBE0-D3(BJ)": 7.25, "r²SCAN-D4": 7.29, "B2GP-PLYP-D3(BJ)": 7.93, "CCSD(T)": 7.62}, "agreement": "They agree on its sign, and span 0.68 eV (9% of ωB97M-V's).", "of_which_eV": {"zero-point": 0.02, "spin–orbit": -0.01}}, "the_ion's_relaxation_from_the_neutral's_structure_in_ωB97M-V_eV": -0.06, "the_orbital_that_is_emptied_in_ωB97M-V": {"percent_on": {"Ni 3d": 91, "Ni 4s": 4}, "rms_radius_Å": 0.9, "without_that_electron_it_is_a": "doublet"}}, "attachment": {"adiabatic_electron_affinity": {"eV": {"ωB97M-V": 0.05, "PBE0-D3(BJ)": 0.01, "r²SCAN-D4": -0.06, "B2GP-PLYP-D3(BJ)": -0.43, "CCSD(T)": -0.18}, "agreement": "They leave its sign open, as one is within 0.05 eV of zero, and span 0.48 eV.", "of_which_eV": {"zero-point": 0.17, "spin–orbit": 0.0}}, "anion's_vertical_detachment_energy": {"eV": {"ωB97M-V": 1.13, "PBE0-D3(BJ)": 1.07, "r²SCAN-D4": 0.91, "B2GP-PLYP-D3(BJ)": 0.95, "CCSD(T)": 0.84}, "agreement": "They agree on its sign, and span 0.29 eV (26% of ωB97M-V's).", "of_which_eV": {"spin–orbit": 0.0}}, "the_extra_electron's_orbital_in_the_relaxed_anion_in_ωB97M-V": {"percent_on": {"C 2p": 54, "Ni 3d": 40}, "rms_radius_Å": 2.0, "without_that_electron_it_is_a": "singlet"}, "notes": ["At the neutral's structure, Ni(allyl)2⁻ isn't bound in these calculations, so no vertical affinity is given."]}, "breaking": {"a_threshold_is": "The least energy that an electron has to bring, for two parts at rest in their lowest forms. An ion can appear later than that, since no barrier or rate of breaking is calculated, and attachment happens only at the molecule's resonances, which aren't calculated either. A negative threshold means that the step gives out energy. To break a bond into neutrals or an ion pair, an electron usually has to excite the molecule first, which can take several eV more than the energy given. Only the breaks that are listed were calculated, and another, such as one within a ligand or the loss of H2 or HX, may need less.", "breaks": [{"parts": [{"species": "Ni(allyl)", "name": "(allyl)nickel", "spins": {"Ni(allyl)": "doublet", "Ni(allyl)⁺": "singlet", "Ni(allyl)⁻": "triplet"}, "in_ωB97M-V_eV": {"adiabatic ionisation energy": 6.73, "adiabatic electron affinity": 0.56}}, {"species": "allyl", "name": "allyl radical", "spins": {"allyl": "doublet", "allyl⁺": "singlet", "allyl⁻": "singlet"}, "in_ωB97M-V_eV": {"adiabatic ionisation energy": 8.01, "adiabatic electron affinity": 0.49}}], "thresholds": [{"bond dissociation energy at 0 K": "Ni(allyl)2 → Ni(allyl) + allyl", "eV": {"ωB97M-V": 3.26, "PBE0-D3(BJ)": 3.27, "r²SCAN-D4": 3.65, "B2GP-PLYP-D3(BJ)": 3.92, "CCSD(T)": 3.87}, "agreement": "They agree on its sign, and span 0.66 eV (20% of ωB97M-V's).", "of_which_eV": {"zero-point": -0.18, "spin–orbit": 0.0}}, {"dissociative ionisation": "e⁻ + Ni(allyl)2 → Ni(allyl)⁺ + allyl + 2 e⁻", "eV": {"ωB97M-V": 9.99, "PBE0-D3(BJ)": 10.03, "r²SCAN-D4": 10.27, "B2GP-PLYP-D3(BJ)": 10.21, "CCSD(T)": 10.26}, "agreement": "They agree on its sign, and span 0.28 eV (3% of ωB97M-V's).", "of_which_eV": {"zero-point": -0.13, "spin–orbit": 0.0}, "dissociation_energy_of_Ni(allyl)2⁺_into_these_in_ωB97M-V_eV": 2.68}, {"dissociative ionisation": "e⁻ + Ni(allyl)2 → Ni(allyl) + allyl⁺ + 2 e⁻", "eV": {"ωB97M-V": 11.27, "PBE0-D3(BJ)": 11.45, "r²SCAN-D4": 11.95, "B2GP-PLYP-D3(BJ)": 11.89, "CCSD(T)": 11.96}, "agreement": "They agree on its sign, and span 0.69 eV (6% of ωB97M-V's).", "of_which_eV": {"zero-point": -0.12, "spin–orbit": 0.0}, "dissociation_energy_of_Ni(allyl)2⁺_into_these_in_ωB97M-V_eV": 3.96}, {"dissociative attachment": "e⁻ + Ni(allyl)2 → Ni(allyl)⁻ + allyl", "eV": {"ωB97M-V": 2.7, "PBE0-D3(BJ)": 2.57, "r²SCAN-D4": 2.85, "B2GP-PLYP-D3(BJ)": 3.23, "CCSD(T)": 3.18}, "agreement": "They agree on its sign, and span 0.66 eV (24% of ωB97M-V's).", "of_which_eV": {"zero-point": -0.22, "spin–orbit": 0.0}, "dissociation_energy_of_Ni(allyl)2⁻_into_these_in_ωB97M-V_eV": 2.74}, {"dissociative attachment": "e⁻ + Ni(allyl)2 → Ni(allyl) + allyl⁻", "eV": {"ωB97M-V": 2.77, "PBE0-D3(BJ)": 2.87, "r²SCAN-D4": 3.31, "B2GP-PLYP-D3(BJ)": 3.45, "CCSD(T)": 3.4}, "agreement": "They agree on its sign, and span 0.68 eV (25% of ωB97M-V's).", "of_which_eV": {"zero-point": -0.26, "spin–orbit": 0.0}, "dissociation_energy_of_Ni(allyl)2⁻_into_these_in_ωB97M-V_eV": 2.82}, {"ion pair": "e⁻ + Ni(allyl)2 → Ni(allyl)⁺ + allyl⁻ + e⁻", "eV": {"ωB97M-V": 9.5, "PBE0-D3(BJ)": 9.63, "r²SCAN-D4": 9.93, "B2GP-PLYP-D3(BJ)": 9.74, "CCSD(T)": 9.79}, "agreement": "They agree on its sign, and span 0.43 eV (5% of ωB97M-V's).", "of_which_eV": {"zero-point": -0.2, "spin–orbit": 0.0}}]}], "notes": ["In ωB97M-V the lowest dissociative ionisation here is e⁻ + Ni(allyl)2 → Ni(allyl)⁺ + allyl + 2 e⁻, at 9.99 eV. It's the lowest in the other methods too.", "In ωB97M-V the lowest dissociative attachment here is e⁻ + Ni(allyl)2 → Ni(allyl)⁻ + allyl, at 2.70 eV. It's the lowest in the other methods too."]}, "structures": [{"species": "Ni(allyl)2", "spin": "singlet", "in_ωB97X-D3(BJ)": {"parts": [{"part": "Ni", "count": 1, "Hirshfeld_charge_e": 0.09}, {"part": "allyl", "count": 2, "distances_Å": {"Ni–C": [1.975, 2.004, 2.004]}, "Hirshfeld_charge_e": -0.05}], "angles_degrees": {"allyl–Ni–allyl": [180]}, "zero_point_energy_eV": 3.872, "atoms_Å": "Ni 0.000 0.000 0.000; C 1.075 -1.475 -0.826; C 1.898 -0.457 -0.296; C 1.717 -0.010 1.032; H 1.099 -1.683 -1.899; H 0.767 -2.316 -0.191; H 2.430 0.199 -0.997; H 2.228 0.895 1.370; H 1.463 -0.729 1.821; C -1.075 1.476 0.825; C -1.898 0.457 0.296; C -1.718 0.009 -1.031; H -1.098 1.684 1.898; H -0.767 2.316 0.189; H -2.430 -0.198 0.998; H -1.463 0.727 -1.821; H -2.229 -0.896 -1.368"}}, {"species": "Ni(allyl)2⁺", "spin": "doublet", "⟨S²⟩_in_ωB97M-V": 0.76, "spins_relaxed": ["doublet", "quartet"], "starts_relaxed": {"by the learned potential": 28, "by DFT": 3}, "in_ωB97X-D3(BJ)": {"parts": [{"part": "Ni", "count": 1, "Hirshfeld_charge_e": 0.32, "Hirshfeld_spin": 0.82}, {"part": "allyl", "count": 2, "distances_Å": {"Ni–C": [2.007, 2.055, 2.055]}, "Hirshfeld_charge_e": 0.34, "Hirshfeld_spin": 0.09}], "angles_degrees": {"allyl–Ni–allyl": [150]}, "zero_point_energy_eV": 3.896, "atoms_Å": "Ni 0.000 0.000 0.000; C 1.568 -0.651 -1.158; C 1.860 0.564 -0.502; C 0.992 1.661 -0.691; H 2.101 -1.567 -0.887; H 1.110 -0.638 -2.154; H 2.555 0.566 0.347; H 1.077 2.548 -0.056; H 0.501 1.809 -1.659; C -1.885 0.816 -0.052; C -1.904 -0.542 0.332; C -1.309 -1.496 -0.521; H -1.965 1.086 -1.111; H -2.160 1.597 0.663; H -2.102 -0.803 1.379; H -1.136 -2.518 -0.171; H -1.355 -1.362 -1.608"}}, {"species": "Ni(allyl)2⁻", "spin": "doublet", "⟨S²⟩_in_ωB97M-V": 0.77, "spins_relaxed": ["doublet", "quartet"], "starts_relaxed": {"by the learned potential": 24, "by DFT": 3}, "in_ωB97X-D3(BJ)": {"parts": [{"part": "Ni", "count": 1, "Hirshfeld_charge_e": 0.04, "Hirshfeld_spin": 0.76}, {"part": "allyl", "count": 2, "distances_Å": {"Ni–C": [1.984, 2.118, 2.201]}, "Hirshfeld_charge_e": -0.52, "Hirshfeld_spin": 0.12}], "angles_degrees": {"allyl–Ni–allyl": [166]}, "zero_point_energy_eV": 3.7, "atoms_Å": "Ni 0.000 0.000 0.000; C 1.400 -1.467 0.612; C 1.698 -0.817 -0.619; C 1.991 0.560 -0.753; H 1.164 -2.536 0.604; H 1.833 -1.087 1.547; H 1.545 -1.390 -1.545; H 2.145 0.986 -1.749; H 2.409 1.125 0.090; C -1.629 0.542 -1.376; C -1.571 1.204 -0.128; C -1.697 0.562 1.137; H -1.456 1.108 -2.297; H -2.173 -0.405 -1.479; H -1.258 2.258 -0.131; H -2.303 -0.348 1.228; H -1.613 1.163 2.049"}}], "notes_on_the_results": {"doubts": ["ωB97M-V is 0.69 eV from CCSD(T) for e⁻ + Ni(allyl)2 → Ni(allyl) + allyl⁺ + 2 e⁻ (and over 0.35 eV for 3 more thresholds), so the main value is unsure.", "CCSD(T) is unsure, since its triples move it by 0.69 eV for Ni(allyl)2 → Ni(allyl) + allyl (and over 0.6 eV for 1 more threshold).", "The double hybrid lies 0.62 eV outside the other functionals' range for the adiabatic ionisation energy. Either side may be wrong, as where one determinant describes a species badly.", "In the reference determinant of B2GP-PLYP-D3(BJ), Ni(allyl)2⁺ is a mixture of spins (⟨S²⟩ is 0.93, against 0.75 for a pure doublet), which makes B2GP-PLYP-D3(BJ) less sure.", "In the reference determinant of B2GP-PLYP-D3(BJ), Ni(allyl)2⁺ at the neutral's structure is a mixture of spins (⟨S²⟩ is 0.95, against 0.75 for a pure doublet), which makes B2GP-PLYP-D3(BJ) less sure."]}, "run_times": ["ωB97X-D3(BJ) relaxations of a neutral species, with its vibrations, and its single points in four functionals and with spin–orbit coupling, and its ions at that structure, its Hartree–Fock orbitals and its dipole in small fields, in PySCF (17 atoms): 920 s on 8 vCPUs (AMD EPYC).", "CCSD(T) in a quadruple-zeta basis, in PySCF, 5 runs (17 atoms): 729 to 13,821 s each on 32 vCPUs (AMD EPYC, Intel Xeon).", "search over the ions' shapes, conformers and spins, with the learned potential OrbMol-v2, 3 runs (8 to 17 atoms): 34 to 109 s each on 4 vCPUs (AMD EPYC).", "ωB97X-D3(BJ) relaxations of a cation, with its vibrations, and its single points in four functionals and with spin–orbit coupling, in PySCF (17 atoms): 1,140 s on 8 vCPUs (AMD EPYC).", "ωB97X-D3(BJ) relaxations of an anion, with its vibrations, and its single points in four functionals and with spin–orbit coupling, in PySCF (17 atoms): 1,091 s on 8 vCPUs (Intel Xeon).", "ωB97X-D3(BJ) relaxations of a neutral species, with its vibrations, and its single points in four functionals and with spin–orbit coupling, and its ions at that structure, its Hartree–Fock orbitals and its dipole in small fields, in PySCF, 2 runs (8 to 9 atoms): 275 to 910 s each on 4 vCPUs (AMD EPYC).", "CCSD(T) in a quadruple-zeta basis, in PySCF, 6 runs (9 atoms): 228 to 1,879 s each on 16 vCPUs (AMD EPYC, Intel Xeon).", "ωB97X-D3(BJ) relaxations of a cation, with its vibrations, and its single points in four functionals and with spin–orbit coupling, in PySCF, 2 runs (8 to 9 atoms): 130 to 651 s each on 4 vCPUs (AMD EPYC).", "ωB97X-D3(BJ) relaxations of an anion, with its vibrations, and its single points in four functionals and with spin–orbit coupling, in PySCF, 2 runs (8 to 9 atoms): 205 to 1,134 s each on 4 vCPUs (AMD EPYC).", "CCSD(T) in a quadruple-zeta basis, in PySCF, 3 runs (8 atoms): 22 to 119 s each on 4 vCPUs (AMD EPYC)."]}